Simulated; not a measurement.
{"formula": "BiMnF5", "space_group": "C2/c", "property": "Bader charges", "method": {"name": "r²SCAN+U (U = 1.7 eV on Mn), with Bader's analysis of the density", "program": "our DFT code", "known_error": "In our tests on over 100 crystals, our DFT code's and VASP's mean charges of an element differed by 0.01 e in the median, and by about 0.3 e at most, in perchlorates, where our DFT code's match a calculation with all the electrons."}, "notes": ["A Bader charge is not an oxidation state: in a salt it's usually smaller, and in an alloy it also counts how the atoms share the space.", "Our own script averages the atoms' charges, and gives any maximum of the density on a bond between two like atoms of a non-metal or metalloid to those atoms.", "The values leave out spin–orbit coupling.", "The remaining notes are on the crystal's structure and ground state.", "In our tests on five chlorides and bromides, the gap in r²SCAN with a U was up to 1.5 eV too narrow. We have tested no fluoride, whose gap may be several eV too narrow.", "With spin–orbit coupling a gap in r²SCAN+U is usually too narrow, so it needn't be nearer the real one than the gap without.", "r²SCAN+U can choose the wrong magnetic order, or give one to a crystal that really has none."], "structure": {"cell": {"a": 6.92, "b": 6.984, "c": 7.633, "beta": 95.46}, "sites": [["Bi", "4e", 0, 0.4838, 0.25], ["Mn", "4a", 0, 0, 0], ["F", "4e", 0, 0.8678, 0.25], ["F", "8f", 0.1353, 0.2293, 0.1472], ["F", "8f", 0.1931, 0.4282, 0.505]], "relaxed_in": "r²SCAN+U (U = 1.7 eV on Mn)", "starting_structure": "a calculated one from the Alexandria database"}, "values": {"mean_charges_e": {"Bi": 2.27, "Mn": 1.67, "F": -0.79}, "mean_basin_volumes_Å3": {"Bi": 16.8, "Mn": 10.1, "F": 13.0}}, "ground_state": {"method": "r²SCAN+U", "program": "our DFT code", "energy_above_hull_meV_per_atom": 60, "magnetic_order": "antiferromagnetic"}, "run_times": {"this_property": ["Our DFT code, r²SCAN+U single point with Bader charges (14 atoms, 216 k-points, spin-polarised): 33 s on 16 vCPUs (AMD EPYC)."]}}